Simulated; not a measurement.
{"formula": "CeNi2Al3", "space_group": "P6/mmm", "property": "sound speeds, the Debye temperature, and rough estimates of the thermal conductivity", "method": {"name": "Christoffel's equation for sound, starting from the crystal as relaxed in PBE", "program": "dft", "run_in": "PBE", "by_quantity": ["Debye temperature, longitudinal speed of sound, transverse speed of sound: PBE, from the elastic constants"], "in_general": "The elastic constants, from strained cells in the ground state's own method, give the speeds and the Debye temperature. Cahill's model gives the conductivity of a glass, and Slack's formula a rough one for the crystal, with no scattering calculated and the anharmonicity guessed from Poisson's ratio. In our test on 51 measured crystals, with r²SCAN's elastic constants, Slack's was typically off by a factor of 2.6, either way. The ground state's own program gives the stresses. Our own scripts fit the elastic constants to them, and apply the published formulas."}, "structure": {"cell": {"a": 5.291, "c": 4.043}, "sites": [["Ce", "1a", 0, 0, 0], ["Ni", "2c", "1/3", "2/3", 0], ["Al", "3g", 0.5, 0, 0.5]], "relaxed_in": "PBE", "starting_structure": "a calculated one from the Materials Project"}, "values": {"longitudinal_sound_speed_of_a_polycrystal_in_km/s": 6.01, "shear_sound_speed_of_a_polycrystal_in_km/s": 3.53, "Debye_mean_of_the_sound_speeds_in_km/s": 3.91, "highest_sound_speed_in_any_direction_in_km/s": 6.23, "lowest_sound_speed_in_any_direction_in_km/s": 3.38, "acoustic_impedance_of_a_polycrystal_in_MRayl": 34.5, "Debye_temperature_from_the_elastic_constants_in_K": 459, "least_lattice_thermal_conductivity_at_300_K_by_Cahill's_model_in_W/(m_K)": 0.98, "lattice_thermal_conductivity_at_300_K_by_Slack's_formula_in_W/(m_K)": null}, "notes_on_the_results": {"notes": ["Sound, from the elastic constants by the DFT code's PBE: in a polycrystal 6.01 km/s lengthwise and 3.53 in shear, from a bulk modulus of 112 GPa, a shear modulus of 71.5 GPa and a density of 5.73 g/cm³. Its acoustic impedance is 34.5 MRayl.", "The three waves' speeds in km/s are 5.78, 3.75 and 3.38 along a; 6.18, 3.75 and 3.75 along c. Over all directions they range from 3.38 to 6.23.", "Debye temperature: 459 K, from a mean speed of 3.91 km/s, which is over the single crystal's directions and weights the slowest waves most.", "Cahill's model gives 0.98 W/(m K) at 300 K for the conductivity that its lattice would have as a glass, which is roughly the least that it could have.", "In PBE it is a metal, whose electrons carry and scatter heat, so Slack's estimate is left out."]}, "run_times": {"this_calculation": ["PBE relaxation in a fixed cell for the elastic constants, 4 runs (6 atoms, 2,873 k-points): from 4 s (1 step) to 33 s (3 steps) on 16 vCPUs (AMD EPYC), summing to 65 s."]}}